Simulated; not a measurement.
{"formula": "SrHfSi3O9", "space_group": "P-6c2", "property": "point defect", "of": {"defect": "Si vacancy"}, "method": {"name": "r²SCAN supercell at one k-point, searched from several starting structures in PBEsol, corrected for its size, and set against HSE06's band edges", "program": "VASP 6.6.1, with our DFT code for the band edges and the permittivity, and pydefect 0.10.1 for the correction"}, "notes": ["Each charge's spin was chosen at a k-point that splits degenerate levels, and in PBEsol unless another came close there, so a higher one may be the true one. Only the nearest neighbours are listed, so longer bonds may be left out.", "The remaining notes are on the crystal's structure and ground state.", "The gap in r²SCAN is typically 20 to 30% too narrow, by our tests."], "caution": "Some of these results are doubtful; see the notes after them.", "values": {"stable_charges": null, "transition_levels": null, "formation_energy_with_fermi_level_at_valence_band_top_eV": null, "formation_energy_with_fermi_level_in_mid_gap_eV": null}, "structure": {"cell": {"a": 6.622, "c": 10.036}, "sites": [["Sr", "2a", 0, 0, 0], ["Hf", "2c", "1/3", "2/3", 0], ["Si", "6k", 0.4333, 0.052, 0.25], ["O", "6k", 0.419, 0.2912, 0.25], ["O", "12l", 0.0877, 0.394, 0.1157]], "relaxed_in": "r²SCAN", "starting_structure": "a guess, made by putting other elements into another crystal's structure, and relaxing or resizing it with learned potentials"}, "ground_state": {"method": "r²SCAN", "program": "our DFT code", "energy_above_hull_meV_per_atom": 2, "magnetic_order": "none"}, "notes_on_the_results": {"notes": ["Charges from +4 to −4 were calculated, in a supercell of 84 atoms whose images lie 10.0 Å apart. There, at one mean-value k-point, away from Γ, VASP relaxed 72 defect structures with PBEsol, and then, with r²SCAN, the best at each charge that the defect held. A relaxation stops, often at its first step in the second functional, once it is predicted to gain under 4 meV more in the first or 8 meV in the second, and that gain is counted. One that runs out of steps may have up to 50 meV left. The size correction (after Kumagai and Oba) uses a static permittivity of 8.3.", "The band edges are HSE06's, by our DFT code, 6.5 eV apart. Aligned by the mean electrostatic potential, HSE06's valence-band top lies 0.81 eV below r²SCAN's, and its conduction-band bottom 0.33 eV above r²SCAN's, whose gap is 5.40 eV with the supercell's settings. These values leave out spin–orbit coupling, which hardly changes the ground state's gap. Unless it is said below, a deep level stays put while those edges move, so its depth changes by that edge's shift.", "The defect's levels aren't settled, since at a charge of −2 a run didn't finish or didn't settle.", "The study goes on without counting those runs of the defect, so none of the numbers below is settled. As the Fermi level rises through the gap, the defect's charge goes from +3 to +2, then 0, then −2, then −3, then −4. (+3/+2) lies 0.84 eV above the valence-band top and 5.71 eV below the conduction-band bottom. (+2/0) lies 1.54 eV above the valence-band top and 5.00 eV below the conduction-band bottom. It takes more than one electron at once, but there the charge +1 lies 0.03 eV higher, so near that a negative U isn't shown. (0/−2) lies 2.97 eV above the valence-band top and 3.57 eV below the conduction-band bottom. It takes more than one electron at once, but there the charge −1 lies 0.00 eV higher, so near that a negative U isn't shown. (−2/−3) lies 3.68 eV above the valence-band top and 2.87 eV below the conduction-band bottom. (−3/−4) lies 3.70 eV above the valence-band top and 2.84 eV below the conduction-band bottom.", "At a charge of −4, one O atom nearby moves 1.4 Å away from the site, and then has 1 Si at 1.60 Å, while 2 other O atoms move 0.7 to 0.9 Å. At a charge of −3, with one unpaired electron and 84% of the atoms' spin on two O, one O atom nearby moves 1.5 Å away from the site, and then has 1 Si at 1.60 Å, while 2 other O atoms move 0.8 to 1.1 Å. At a charge of −2, one O atom nearby moves 1.3 Å away from the site, and then has 1 Si at 1.60 Å, while 4 other O atoms move 0.7 to 0.9 Å, and two O have formed a bond of 1.46 Å. At a charge of 0, one O atom nearby moves 1.7 Å, into the empty site, and then has 2 O at 1.43 to 1.49 Å, while 2 other O atoms move 0.9 to 1.4 Å. At a charge of +2, with two unpaired electrons and 85% of the atoms' spin on two O, one O atom nearby moves 2.5 Å, into the empty site, and then has 1 O at 1.24 Å, and 4 atoms have between them formed 2 O–O bonds of 1.24 to 1.45 Å.", "Formation energy, not settled: 5.89 eV with the Fermi level in mid-gap (2.58 eV at the valence-band top and −6.37 eV at the conduction-band bottom), under the conditions of growth that favour the defect most, with a chemical potential, counted from the element at 0 K, of −6.86 eV for Si, in equilibrium with O₂ gas at 1000 K and 1 bar and solid SiO₂ from the Materials Project. Under the conditions that favour it least, it costs 6.86 eV more. Where the energy is below zero, the defect would form until it had moved the Fermi level. These energies put the crystal 2 meV per atom above its competing phases of other formulas, which is within the functional's error, so it is taken as level with them, which narrows the chemical potentials' range or fixes them.", "At a charge of 0 the defect can capture an electron from the conduction-band bottom, which frees 3.57 eV. Its luminescence isn't settled, since its levels aren't, so these numbers are only for information. The atoms then move, by 10.8 amu^½ Å in mass-weighted distance, and give 3.48 eV to phonons, so the emission peaks at 0.09 eV. Of that relaxation, 0.45 eV is the correction for the cell's size, mostly for the ions' polarisation beyond it. The motion and its forces are only those within the cell. By the forces that set off that motion, the phonons' mean energy is 52 meV, and so the Huang–Rhys factor is 67. That makes the band 1.00 eV wide at half its height in the cold, and 1.15 eV at 300 K. The two states' parabolas cross 0.00 eV up, which is the classical barrier to capture without light. Any error in HSE06's gap passes into these energies. This capture is at the level (0/−1), 2.98 eV above the valence-band top and 3.57 eV below the conduction-band bottom. That isn't among the levels above, since the state at a charge of −1 misses being stable by 0.00 eV where it comes nearest. In that state, with one unpaired electron and 94% of the atoms' spin on two O, one O atom nearby moves 1.3 Å away from the site, and then has 1 Si at 1.60 Å, while 4 other O atoms move 0.7 to 1.0 Å, and two O have formed a bond of 1.34 Å.", "At a charge of −2 at least one starting structure didn't settle, or rearranged the whole cell, and is left out. At a charge of −2 or above, the vacancy's holes can bond the anions around it in many ways. So further starting structures brought those anions together, or moved one towards the empty site. The most promising new structures, if any, were also relaxed in r²SCAN, and count where it finds them clearly lower. A still lower one isn't ruled out."], "on_the_method": {"known_error": "This sort of defect wasn't checked systematically, but donors' levels deeper than 0.1 eV were 0.4 eV from measured ones on average, and anion vacancies' 0.6 eV; formation energies were 0.5 eV off for Schottky and Frenkel pairs, nearly all in halides, and a like calculation of neutral oxygen vacancies was 0.8 eV off."}}, "run_times": {"this_property": ["Our DFT code, r²SCAN single point (28 atoms, 48 k-points): 16 s on 4 vCPUs (Intel Xeon).", "Our DFT code, HSE06 single point with band energies (28 atoms, 18 k-points, bands at 1 k-point): 89 s on 16 vCPUs (Intel Xeon).", "Our DFT code, r²SCAN single point with band energies (28 atoms, 75 k-points, bands at 4 k-points): 23 s on 4 vCPUs (Intel Xeon).", "Our DFT code, r²SCAN DFPT Γ-point phonons, permittivity and Born charges with their ground state (28 atoms, 48 k-points, further k-points of its own for the field's response): 80 s on 16 vCPUs (AMD EPYC).", "pydefect, finite-size charge corrections, 68 runs: 1 to 3 s each on 4 vCPUs, summing to 2.4 min.", "Its runs, timed or not, include those on the perfect crystal, and any on an element, but not those behind its hull of competing phases."]}}